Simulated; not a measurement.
{"step": "Si3H8* → SiH3SiH2SiH2* + H*", "covered_by": "PF3*, 5 in the cell, or 3.7 a nm²", "face": "Mo₃Si(110)", "about": "Part of a network of reactions for the thermal atomic layer deposition of Mo3Si on itself. The slab was cut from the crystal at rev-vdW-DF2's lattice (a = 4.891 Å), and is 6.7 Å thick, with its lowest 44% of atoms held and Si outermost. In rev-vdW-DF2 it had the lowest surface energy of 15 endings of 5 low-index faces that aren't polar, each in its smallest cell, at chemical potentials midway between those of the film's equilibria with its two neighbouring solids. In rev-vdW-DF2's tests of this slab with Cl, CO and an adatom, a finer k-mesh than the energies' moved an energy of adsorption by up to 0.008 eV (0.5%), a wider cell (where the site was the same) by 0.005 eV (0.3%), and more held layers by 0.05 eV (3.1%), where the percentages are of those energies' mean size.", "method": "Plane-wave PAW DFT in our DFT code. rev-vdW-DF2 made the structures and vibrations, from starts that learned potentials proposed, and r²SCAN+rVV10, optB88-vdW and RPBE are single points on those structures. optB88-vdW is close kin to rev-vdW-DF2, so their agreement shows little. RPBE has no dispersion, so it binds large fragments too weakly, to the slab and to each other. A star marks what is adsorbed. Energies are electronic, with no zero-point energy unless they say so. PET-MAD ran with D3 dispersion. The slab is Mo48Si24, with its lowest 32 atoms held, in a cell of 1.35 nm² by 25 Å, with a dipole correction. Its k-mesh is 2×2 shifted for structures and 3×3 shifted for energies, which are extrapolated from a Gaussian smearing of 0.2 eV. Each energy had a search for lower electronic states. rev-vdW-DF2's also tested for a magnet, and the other methods have spin only where it found one. In a bond or a structure the slab's atoms are marked (s) and the layer's (l), and z is from the slab's highest atom under the layer alone. Atoms count as bonded within 1.22 times the sum of their covalent radii plus 0.1 Å, and hollows of different stacking aren't told apart. Wavenumbers are with the slab held still, so by the reduced mass the stretch of a bond to one of its atoms is too low, by up to about half where that atom is much the lighter. The layer is held still too, so the stretch of a heavy atom's bond to one of its light atoms can be several times too low. The layer's copies are spectators, and whatever the equation names is added to them. Every structure has that same count, which stay whole on the slab but are arranged anew, and its energy is taken against the layer alone, as its own search arranged it, which needn't be the lowest way. What is added can squeeze the spectators into the rest of a small cell, which can cost more than on a wide face at this coverage. Only a metal atom that is added, bare or in a complex, may bond to spectators, and not if one of its ligands is their like. Any other bond to one counts as another species, and so as another step. Whether such a layer would form, or last at a process's temperature, isn't tested here. Each reactant and product is at its lowest found, in a cell of its own with the whole layer. But Si3H8* was sought by landing the free molecule, so a lower form may lie behind a barrier. A path may pass through such a form, and the values still count from the given one.", "the_layer_alone_in_rev-vdW-DF2": {"copies_by_their_bonds": {"P to 1 Mo": 5}}, "search": "The learned potential PET-MAD began 18 scans and 40 guesses with the bonds half made, tried tops in 64 further arrangements of the spectators, and refined the lowest. DFT tried 2 of its lowest paths, and a lower one may exist. Moves between sites, of the spectators too, are taken to be faster than the step.", "known_errors": ["Against 15 barriers of small molecules on Ru, Rh, Ir and NiAl, derived from measurements (three are those of functionals that match molecular beams, one of them RPBE), the mean absolute error was 0.41 eV (46% of the mean size) in rev-vdW-DF2, 0.50 (55%) in r²SCAN+rVV10, 0.35 (39%) in optB88-vdW and 0.16 (18%) in RPBE. On average rev-vdW-DF2 put the 7 from the gas 0.56 eV (77%) too low, the 5 splittings on the surface 0.29 eV (31%) too low and the 3 recombinations 0.28 eV (22%) too high. In rev-vdW-DF2, 29 differences between them of over 0.2 eV (0.87 on average) were 58% off, and 86% had the right sign. So rev-vdW-DF2 missed our pass mark (0.2 eV and 25%, with differences under 50% off and 85% right in sign). RPBE met it. Trends between faces are barely tested. No measured case had a halogen, a precursor or a large ligand, or was on Mo or a silicide.", "That check is of clean faces. Among spectators only two values were checked, water's binding among O on Ru and CO's barrier to burning among O on Rh (with 0.44 of a layer, against the measured 0.5), and the mean absolute error was 0.18 eV (20% of the mean size) in rev-vdW-DF2, 0.33 (37%) in r²SCAN+rVV10, 0.18 (21%) in optB88-vdW and 0.27 (30%) in RPBE. These are too few for a pass.", "A lower arrangement may exist. A fragment that is no step's reactant has seldom had such a start.", "Of 161 random states and tops on covered faces, a search twice as long from another seed found one lower by over 0.1 eV for 29 (18%), by 1.12 eV at most, and only a higher one for 25. It found one for 1 of the 2 that had none.", "In 14 random cases with no spin in the narrower cells, VASP's r²SCAN+rVV10 gave the saddles' heights over their two ends within 0.008 eV of this program's on average (1.0% of their mean size), and 0.04 eV at worst."], "outcome": "The top is a saddle that was converged on DFT's forces, with a negative curvature along its mode. DFT relaxations from its two sides gave the structures before and after it. Those could stop at 0.05 eV/Å, so either may be a shelf and no true minimum.", "top_above_the_reactants_eV": {"covered": {"rev-vdW-DF2": 0.12, "r²SCAN+rVV10": 0.14, "optB88-vdW": 0.12, "RPBE": 0.13, "range": "0.02 eV, 16% of their mean size (0.02 eV without RPBE)"}, "clean": {"rev-vdW-DF2": 0.17, "r²SCAN+rVV10": 0.2, "optB88-vdW": 0.17, "RPBE": 0.17}}, "top_above_the_free_molecule_eV": {"covered": {"rev-vdW-DF2": -1.29, "r²SCAN+rVV10": -1.43, "optB88-vdW": -1.19, "RPBE": 0.68, "range": "2.11 eV, 184% of their mean size (0.24 eV without RPBE)", "signs": "differ, but only by RPBE's"}, "clean": {"rev-vdW-DF2": -1.99, "r²SCAN+rVV10": -2.06, "optB88-vdW": -1.79, "RPBE": -0.78}}, "top_above_the_products_eV": {"covered": {"rev-vdW-DF2": 0.37, "r²SCAN+rVV10": 0.37, "optB88-vdW": 0.25, "RPBE": 0.39, "range": "0.14 eV, 41% of their mean size (0.12 eV without RPBE)"}, "clean": {"rev-vdW-DF2": 0.23, "r²SCAN+rVV10": 0.34, "optB88-vdW": 0.12, "RPBE": 0.22}}, "reaction_energy_eV": {"covered": {"rev-vdW-DF2": -0.25, "r²SCAN+rVV10": -0.23, "optB88-vdW": -0.13, "RPBE": -0.27, "range": "0.14 eV, 64% of their mean size (0.12 eV without RPBE)", "signs": "agree"}, "clean": {"rev-vdW-DF2": -0.06, "r²SCAN+rVV10": -0.14, "optB88-vdW": 0.04, "RPBE": -0.05}}, "rise_of_the_top_from_the_clean_face_eV": {"rev-vdW-DF2": 0.7, "r²SCAN+rVV10": 0.63, "optB88-vdW": 0.6, "RPBE": 1.46, "range": "0.86 eV, 101% of their mean size (0.10 eV without RPBE)", "signs": "agree"}, "entrance": "PET-MAD pressed the molecule through the layer onto the slab and lifted it off in several ways, and DFT relaxed only the highest point of the lowest one or two, with the height of its centre held and springs that keep its bonds from stretching far, which can raise it. A point whose layer then moved by over 0.8 Å is passed over, so the easiest way in may be lower. It lay 4.6 Å from the slab, and at -0.20 eV against the free molecule in rev-vdW-DF2. So no clear barrier over the gas was seen, but the potential may hide one further in.", "rates": {"about": "By transition-state theory, at kT/h over the highest in free energy of the top and the two sides, with no tunnelling, diffusion or count of equivalent paths. Where two fragments meet, a constant is per site, and is to be multiplied by both coverages. The adsorbate's atoms vibrate harmonically on a rigid slab, with imaginary modes and those under 50 cm⁻¹ raised to that, which understates the entropy of what is loosely bound. They leave out the layer's own vibrations and the entropy of its arrangements.", "°C": [200, 300, 400], "forward": {"rev-vdW-DF2_zero_point_change_to_the_top_eV": -0.06, "rev-vdW-DF2_prefactor_over_the_top_at_300_°C_per_s": "1.1e+13", "log10_rate_constant_per_s": {"rev-vdW-DF2": [12.3, 12.5, 12.6], "r²SCAN+rVV10": [12.1, 12.3, 12.5], "optB88-vdW": [12.3, 12.5, 12.6], "RPBE": [12.3, 12.5, 12.6], "range": [0.2, 0.2, 0.1], "range_without_RPBE": [0.2, 0.2, 0.1]}}, "backward": {"rev-vdW-DF2_zero_point_change_to_the_top_eV": 0.01, "rev-vdW-DF2_prefactor_over_the_top_at_300_°C_per_s": "3.8e+12", "log10_rate_constant_per_s": {"rev-vdW-DF2": [8.5, 9.2, 9.7], "r²SCAN+rVV10": [8.5, 9.2, 9.7], "optB88-vdW": [9.7, 10.2, 10.6], "RPBE": [8.2, 9.0, 9.5], "range": [1.5, 1.2, 1.1], "range_without_RPBE": [1.2, 1.0, 0.9]}}, "from_the_gas": {"about": "Of an ideal gas that is trapped at every collision, and then either leaves or takes this step, on 15 sites a nm². It assumes a free way to where the path begins, which may be a ready hole in the layer, so the real chance may be orders of magnitude lower.", "collisions_per_site_and_s_at_10_Pa": [8400.0, 7600.0, 7000.0], "log10_chance_per_collision_if_the_way_in_is_free": {"rev-vdW-DF2": [0.0, 0.0, 0.0], "r²SCAN+rVV10": [0.0, 0.0, 0.0], "optB88-vdW": [0.0, 0.0, 0.0], "RPBE": [-13.9, -12.5, -11.6], "range": [13.9, 12.5, 11.6], "range_without_RPBE": [0.0, 0.0, 0.0]}}}, "in_rev-vdW-DF2": {"apart": {"Si3H8*": "Si to 1 Mo; H to 1 Mo (×3); Si to 2 Mo and 2 Si", "H*": "H to 1 Mo", "SiH3SiH2SiH2*": "Si to 3 Mo and 2 Si; H to 1 Mo (×2); Si to 1 Mo and 1 Si"}, "along_the_path": {"before": {"eV_against_the_top_on_the_structures_mesh": -0.12, "parting_Si8–H10_Å": 1.73, "bonded": "Si to 1 Mo; H to 1 Mo (×3); Si to 2 Mo and 2 Si"}, "top": {"eV_against_the_top_on_the_structures_mesh": 0.0, "parting_Si8–H10_Å": 2.25, "bonded": "Si to 1 Mo; H to 1 Mo (×3); Si to 2 Mo and 2 Si"}, "after": {"eV_against_the_top_on_the_structures_mesh": -0.03, "parting_Si8–H10_Å": 2.57, "bonded": "Si to 1 Mo; H to 1 Mo (×2); Si to 2 Mo and 2 Si; H to 1 Mo and 1 Si"}}, "at_the_top": {"bonds_to_the_slab_Å": {"Si1–Mo(s)": [2.92], "H2–Mo(s)": [1.82], "Si8–Mo(s)": [2.55, 2.76], "Si8–Si(s)": [2.75, 2.76], "H10–Mo(s)": [1.8], "H11–Mo(s)": [1.87]}, "own_bonds_Å": {"Si1–H2": 1.6, "Si1–H3": 1.49, "Si1–H4": 1.49, "Si1–Si5": 2.35, "Si5–H6": 1.5, "Si5–H7": 1.49, "Si5–Si8": 2.37, "Si8–H9": 1.5, "Si8–H11": 1.68}, "bader_charge_e": -0.33, "bader_charges_e": {"Si1": 1.76, "Si5": 1.39, "Si8": 1.05}, "work_function_eV": {"the_layer_alone": 5.36, "with_it": 5.04}, "wavenumbers_cm-1": "508i 81 100 119 155 183 198 263 371 393 432 448 471 534 554 601 612 659 668 697 743 886 907 1224 1273 1379 1562 1713 2079 2114 2149 2154 2166", "to_the_nearest_spectators_Å": ["H9–F(l) 2.60", "H10–F(l) 2.97", "Si5–F(l) 3.11"], "structure_Å": "Si1 0.00 0.00 2.36; H2 0.50 1.09 1.30; H3 -0.89 0.90 3.15; H4 -0.79 -1.19 1.94; Si5 2.09 -0.39 3.36; H6 2.41 0.81 4.21; H7 2.11 -1.60 4.23; Si8 3.80 -0.37 1.71; H9 4.97 -0.02 2.58; H10 2.96 1.64 1.13; H11 4.30 -1.94 1.44; Mo(s) 0.28 0.69 -0.46; Mo(s) 4.27 -2.06 -0.42; Mo(s) 3.49 0.95 -0.45; Si(s) 1.87 -1.22 -0.06; Si(s) 5.88 0.09 -0.04; F(l) 6.63 1.92 2.14; F(l) 3.39 4.37 2.23; F(l) 1.17 -3.08 2.10"}}, "notes": ["In RPBE the reactant lies above the free molecule at this structure, so barriers and rates from that state mean little there."], "doubts": ["Some of these results are doubtful; see the notes after them."], "notes_on_the_results": {"doubts": ["On PET-MAD 9 of 48 starts of Si3H8* on the clean face broke up, so it may split as it lands. Its state is only the lowest that stayed whole."]}, "run_times": ["a search for a fragment's layers with the learned potential PET-MAD (120 atoms): 2,661 s on 16 vCPUs (AMD EPYC).", "anneals by molecular dynamics, and relaxations with a learned potential, and not DFT (92 atoms): 115 s on one shared H100.", "relaxations with a learned potential, and not DFT (92 atoms): 2 s on one shared H100.", "rev-vdW-DF2 relaxation of a slab in our DFT code, 5 runs (92 atoms): 112 to 258 s each on 16 vCPUs (AMD EPYC, Intel Xeon).", "rev-vdW-DF2 single point on a slab in our DFT code, with a search for lower electronic states, 4 runs (92 to 103 atoms): 53 to 733 s each on 16 vCPUs (AMD EPYC, Intel Xeon).", "a search for a fragment's poses with the learned potential PET-MAD (83 atoms): 602 s on 16 vCPUs (AMD EPYC).", "a search for a step's saddles with the learned potential PET-MAD, 2 runs (83 to 103 atoms): 539 to 1,489 s each on 16 vCPUs (AMD EPYC, Intel Xeon).", "a search for a fragment's poses among spectators with the learned potential PET-MAD (103 atoms): 1,005 s on 16 vCPUs (Intel Xeon).", "rev-vdW-DF2 search for a saddle and its ends in our DFT code, with the learned potential PET-MAD choosing the steps (103 atoms): 620 s on 16 vCPUs (Intel Xeon).", "r²SCAN+rVV10 single point on a slab in our DFT code, with a search for lower electronic states, 2 runs (92 to 103 atoms): 255 to 279 s each on 16 vCPUs (AMD EPYC, Intel Xeon).", "optB88-vdW single point on a slab in our DFT code, with a search for lower electronic states, 2 runs (92 to 103 atoms): 210 to 302 s each on 16 vCPUs (Intel Xeon).", "RPBE single point on a slab in our DFT code, with a search for lower electronic states, 2 runs (92 to 103 atoms): 54 to 131 s each on 16 vCPUs (AMD EPYC, Intel Xeon).", "rev-vdW-DF2 force constants of an adsorbate by finite differences in our DFT code, 2 runs (103 atoms): 616 to 1,577 s each on 16 vCPUs (Intel Xeon)."]}